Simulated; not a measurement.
{"formula": "K2Mg2SbP", "space_group": "P4mm", "property": "spin–orbit splittings at the band edges", "method": {"name": "r²SCAN with spin–orbit coupling", "program": "dft", "known_error": "In our tests on 11 semiconductors with no atom heavier than tellurium, r²SCAN's split-off energies were typically 5% under the measured ones (in Carrier and Wei, arXiv:cond-mat/0403409), while its gaps are usually too narrow, and its spin splittings have had only one test against measurement (Sakano et al., arXiv:1205.3005)."}, "notes": ["The bands, and so the gap, were made self-consistent with spin–orbit coupling, with no atom moved.", "The remaining notes are on the crystal's structure and ground state.", "The gap in r²SCAN+rVV10 is typically 20 to 30% too narrow, by our tests.", "With spin–orbit coupling a gap in r²SCAN+rVV10 is usually too narrow, so it needn't be nearer the real one than the gap without."], "structure": {"cell": {"a": 4.612, "c": 7.885}, "sites": [["K", "1a", 0, 0, 0], ["K", "1b", 0.5, 0.5, 0.2832], ["Mg", "2c", 0.5, 0, 0.6631], ["Sb", "1a", 0, 0, 0.4489], ["P", "1b", 0.5, 0.5, 0.836]], "relaxed_in": "r²SCAN+rVV10", "starting_structure": "a calculated one from the Open Quantum Materials Database"}, "values": {"r²SCAN_gap_without_the_coupling_eV": 1.72, "r²SCAN_gap_with_the_coupling_eV": 1.58, "valence_top_at": "Z", "conduction_bottom_at": "Γ", "valence_spin_splitting_meV": 0, "valence_spin_splitting_coefficient_α_eV_Å": "under 0.05", "conduction_spin_splitting_meV": 0, "conduction_spin_splitting_coefficient_α_eV_Å": 0.12}, "ground_state": {"method": "r²SCAN+rVV10", "program": "dft", "energy_above_hull_meV_per_atom": 29, "magnetic_order": "none"}, "notes_on_the_results": {"notes": ["Without the coupling, neither edge is a threefold level that lies clear of the other bands, so no split-off energy is given.", "Spins at the valence edge: the band's two branches lie within 1 meV of each other. Near Z they have no splitting that is linear in k, or one with a coefficient under 0.05 eV Å.", "Spins at the conduction edge: the band's two branches lie within 1 meV of each other. Near Γ they part by 2αk, with a linear coefficient α of 0.12 eV Å across [0 0 1] and next to nothing along it. The spins circle round the point at right angles to k, in Rashba's pattern. Their component along any one axis makes up at most 50% of their squared length, with each direction of k weighted by its splitting squared. Rashba's pattern makes up 100% of the spins' squared length, with the same weights."]}, "run_times": {"this_property": ["r²SCAN single point, 2 runs (6 atoms): 7 s (75 k-points) and 9 s (216 k-points) on 4 vCPUs (Intel Xeon).", "r²SCAN single point with band energies, 2 runs (6 atoms, 75 k-points): 9 s (bands at 12 k-points) and 17 s (bands at 59 k-points) on 4 vCPUs (Intel Xeon).", "r²SCAN+SOC single point with band energies (6 atoms, 75 k-points, with a search for the band edges over many further k-points): 20 s on 16 vCPUs (Intel Xeon).", "Together these used 8.1 vCPU-minutes."]}}